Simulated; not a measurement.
{"formula": "La3ONSe2", "space_group": "C2/m", "property": "Seebeck coefficient against doping and temperature", "of": {"carriers": "electrons"}, "method": {"name": "Boltzmann equation at a constant relaxation time, on r²SCAN's bands with spin–orbit coupling", "program": "The DFT code and BoltzTraP2 26.3.1", "known_error": "In our only tests with gaps over 1 eV in r²SCAN, on three oxides and TiCoSb, whose gaps reach 2.2 eV, it fell short of all 14 measured coefficients, typically by a third. Our checks add no k-points between the lines that a note describes, so a value can occasionally be off by several times what they show, above all where many bands cross near an edge, as in a supercell."}, "notes": ["Each mass is that of one parabolic band with as many electrons and the same conductivity or Seebeck coefficient.", "The values without an axis are for grains of all orientations side by side. In so low a symmetry the axes are the conductivity's principal ones, which are found anew at each doping and temperature.", "While one sign of carrier conducts, the coefficient depends on how the relaxation time changes with energy, and not on its length. The second set of values has scattering in proportion to the density of states, which in doped crystals missed measurements by more, nearly always falling short, and sometimes had the wrong sign.", "Doping only moves the Fermi level in the static crystal's bands, which is crude at 10²¹ per cm³. Phonon drag and polarons are left out, and whether the crystal can be so doped or so heated isn't calculated.", "The remaining notes are on the crystal's structure and ground state.", "The gap in r²SCAN is typically 20 to 30% too narrow, by our tests."], "values": {"net_doping_per_cm3": [1e+18, 1e+19, 1e+20, 1e+21], "seebeck_coefficient_microvolt_per_K": {"300 K": [-510, -314, -144, -65], "600 K": [-633, -436, -250, -106], "900 K": [-700, -502, -308, -134]}, "seebeck_coefficient_with_scattering_by_density_of_states_microvolt_per_K": {"300 K": [-448, -253, -79, -28], "600 K": [-543, -346, -158, -51], "900 K": [-612, -414, -222, -81]}, "seebeck_coefficient_by_axis_microvolt_per_K": {"best conducting": {"300 K": [-516, -321, -152, -58], "600 K": [-637, -440, -252, -98], "900 K": [-697, -499, -305, -126]}, "second": {"300 K": [-496, -300, -129, -80], "600 K": [-625, -428, -246, -119], "900 K": [-703, -505, -313, -144]}, "third": {"300 K": [-499, -303, -126, -88], "600 K": [-623, -427, -244, -134], "900 K": [-708, -510, -320, -159]}}, "conductivity_over_relaxation_time_1e18_per_ohm_m_s": {"300 K": [0.03, 0.29, 2.8, 19], "600 K": [0.024, 0.24, 2.3, 18], "900 K": [0.02, 0.2, 1.9, 16]}, "conductivity_over_relaxation_time_by_axis_1e18_per_ohm_m_s": {"best conducting": {"300 K": [0.059, 0.59, 5.7, 42], "600 K": [0.05, 0.5, 4.8, 38], "900 K": [0.042, 0.42, 4.1, 33]}, "second": {"300 K": [0.017, 0.17, 1.5, 8.8], "600 K": [0.012, 0.12, 1.1, 8.9], "900 K": [0.01, 0.1, 0.98, 8.4]}, "third": {"300 K": [0.013, 0.13, 1.1, 5.8], "600 K": [0.0093, 0.092, 0.85, 6.4], "900 K": [0.0077, 0.076, 0.74, 6.5]}}, "fermi_level_above_the_conduction_band_bottom_eV": {"300 K": [-0.09, -0.03, 0.06, 0.2], "600 K": [-0.24, -0.12, 0.01, 0.19], "900 K": [-0.43, -0.25, -0.07, 0.16]}, "conductivity_mass_in_electron_masses": {"300 K": [0.95, 0.96, 1.0, 1.5], "600 K": [1.2, 1.2, 1.2, 1.6], "900 K": [1.4, 1.4, 1.5, 1.8]}, "seebeck_mass_in_electron_masses": {"300 K": [1.1, 1.1, 1.2, 2.2], "600 K": [1.5, 1.5, 1.6, 1.9], "900 K": [1.6, 1.6, 1.7, 1.7]}, "highest_power_factor_over_relaxation_time_1e10_W_per_m_K2_s": {"300 K": 8.3, "600 K": 21, "900 K": 30}, "doping_at_that_power_factor_per_cm3": {"300 K": 8e+20, "600 K": 6e+20, "900 K": 7e+20}, "seebeck_coefficient_at_that_power_factor_microvolt_per_K": {"300 K": -74, "600 K": -134, "900 K": -164}, "with_a_coefficient_of_at_least_100_microvolt_per_K": {"highest_power_factor_over_relaxation_time_1e10_W_per_m_K2_s": {"300 K": 6.7}, "doping_at_that_power_factor_per_cm3": {"300 K": 3e+20}, "seebeck_coefficient_at_that_power_factor_microvolt_per_K": {"300 K": -101}}, "gap_of_these_bands_eV": 2.17}, "structure": {"cell": {"a": 16.218, "b": 4.165, "c": 10.097, "beta": 94.52}, "sites": [["La", "4i", 0.0327, 0, 0.2713], ["La", "4i", 0.2044, 0, 0.6738], ["La", "4i", 0.388, 0, 0.047], ["O", "4i", 0.4721, 0, 0.8539], ["N", "4i", 0.1047, 0, 0.8165], ["Se", "4i", 0.206, 0, 0.1553], ["Se", "4i", 0.3784, 0, 0.5126]], "relaxed_in": "r²SCAN", "starting_structure": "a calculated one, made by putting other elements into a structure from the Materials Project or the Crystallography Open Database and relaxing it with the learned potential PET-OMat"}, "ground_state": {"method": "r²SCAN", "program": "dft", "energy_above_hull_meV_per_atom": 6, "magnetic_order": "none"}, "notes_on_the_results": {"notes": ["The bands have a gap of 2.17 eV, against a gap of 2.18 eV without spin–orbit coupling. r²SCAN puts empty f bands too low and filled ones too high, so these results would be unreliable if the narrow f bands of La lay near a band edge, which this calculation doesn't tell.", "Within 0.3 eV of their bottom, the conduction bands have minima at the zone-boundary point k = (1, 0, 0) (one valley), at a point near k = (1, 0.4, 0) (2 valleys, 0.16 eV higher) and at the zone-boundary point k = (1, 0, −0.5) (one valley, 0.29 eV higher). Here k is in the reciprocal axes of the conventional cell. Valleys with a barrier of under 15 meV between them count as one. Where two bands cross, the interpolation can make the crossing look like a valley.", "The sums count the calculated bands' states within 1.2 eV of the band edges, with BoltzTraP2's limit on the Fermi function's argument (fd._FD_XMAX) set to 60. For the second set, our script finds the mean squared velocity at each energy in bins of 0.005 meV, on up to eight randomly shifted k-meshes.", "BoltzTraP2 interpolated the bands from 411 k-points that symmetry leaves distinct, and misses further points near the edges by about 2 meV. The crystal's lattice planes lie up to 10.1 Å apart, so each k-point near a band edge was put on a line of 12 across the zone, at right angles to those planes. As a check, the sums were repeated with lines of half as many, and with a Fourier series that is smoother from one line to the next, each time with other random shifts. That changes the given tables of Seebeck coefficients and conductivities by 1% or less, with a coefficient's size taken as at least 86 μV/K and at most 500.", "The highest power factor is sought among the dopings of 10¹⁷ to 10²¹ per cm³ that give the coefficient the carriers' own sign, and leave the Fermi level within 0.5 eV of the gap. At 300 K its coefficient is under 100 μV/K in size, so the carriers' own conduction of heat would leave a poor thermoelectric."]}, "run_times": {"this_property": ["r²SCAN+SOC single point with band energies, 3 runs (14 atoms, 36 k-points): from 19 s (bands at 14 k-points) to 54 s (bands at 145 k-points) on 16 vCPUs, summing to 1.7 min.", "r²SCAN+SOC single point with band energies, 2 runs (14 atoms, 36 k-points, bands at 129 k-points): 2.1 to 3.6 min each on 16 vCPUs (Intel Xeon).", "BoltzTraP2, band interpolation and Boltzmann transport, 3 runs (14 atoms, 14 bands): from 9 s to 10 s (both of those: 411 irreducible k-points) on 4 vCPUs (AMD EPYC), summing to 29 s.", "BoltzTraP2, band interpolation and search for valleys (14 atoms, 14 bands, 159 irreducible k-points): 3 s on 4 vCPUs (Intel Xeon).", "Together these used 2.0 vCPU-hours."]}}